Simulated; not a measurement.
{"material": "amorphous SiO₂/largely crystalline HfO₂ with an oxide layer of 50% Po and 50% Th", "family": "dipole layers between amorphous silica and largely crystalline hafnia", "design": {"dopant": "Th", "codopant": "Po", "share": 50}, "added_cations_1e14_per_cm2": {"Po": 3.63, "Th": 3.63}, "method": "Learned potentials made this structure. NEP89 quenched the two films, and PET-MAD relaxed them, and then, with every mass set to 25 u, melted the middle of the stack at 5000 K, held it at 3200 K for 4.5 ps, cooled it to 1400 K in 9 ps and then to 100 K, and relaxed it. r²SCAN at 500 eV (PAW, Γ point, dipole correction) then relaxed it for up to 12 steps, towards 0.12 eV/Å. Atoms tagged 0 stayed where the potentials put them, and those tagged 2 moved as one body. The undoped stacks' and crystalline oxides' values were calculated beforehand in the DFT code, with the same PAW files. A threshold shift is the vacuum step of a blank, which is the same stack with a layer of HfO₂, less this stack's.", "check_against_measurements": "This method missed its check: for six elements, differences between mean shifts were 0.32 V off, where 0.25 was allowed and predicting no change gives 0.44. That supports a large change's direction, and not its size. The other quantities are unchecked. No measured shift was compared for Po. No measured shift was compared for Th.", "limits": "There is no silicon channel, gate metal or fixed charge, and the layer was put at the interface by hand. The potentials have no explicit long-range electrostatics. PET-MAD's energies favour large dipoles more than r²SCAN's do, so it probably exaggerates differences between layers. The slab's free faces can set its gap. The melt's height is fixed by an assumed volume for each oxide, which the added thickness mostly repeats.", "note": "This is one small glass. Its step scatters from glass to glass by 0.6 to 1.2 V, depending on the layer, so only the mean of many is a prediction. A state's shares are as the DFT code divides it among the atoms, and another division would give other shares.", "zero_of_the_shifts": "The blank only adds HfO₂ to HfO₂, which should shift nothing, yet its vacuum step lies 0.26 ± 0.05 V from that of the stack with no layer, for an unknown cause. So the zero of these shifts is unsure by about that much, and those from the blank were mostly more negative than the measured ones.", "threshold_shift_of_all_cells_V": {"mean": -0.834, "standard_error": 0.07, "cells": 127, "mean_from_the_stack_with_no_layer": -0.569}, "r2SCAN": {"vacuum_step_hafnia_less_silica_eV": -0.624, "slab_gap_eV": 3.728, "highest_filled_state_shares": {"Si": 0.0, "O": 0.95, "Hf": 0.03, "Po": 0.0, "Th": 0.02}, "lowest_empty_state_shares": {"Si": 0.03, "O": 0.47, "Hf": 0.03, "Po": 0.38, "Th": 0.09}, "threshold_shift_V": -1.217, "largest_force_left_eV_per_angstrom": 0.053, "dopants": {"Po": {"effective_coordination_number": 3.7, "oxygen_bond_angstrom": 2.065, "share_of_its_oxygens_on_Si": 0.33, "share_of_its_oxygens_on_Hf": 0.4}, "Th": {"effective_coordination_number": 6.21, "oxygen_bond_angstrom": 2.371, "share_of_its_oxygens_on_Si": 0.33, "share_of_its_oxygens_on_Hf": 0.48}}, "Si_O_Si_bridges": 43, "oxygens_on_one_Si": 10, "O_O_bonds": 0}, "structure_from_the_learned_potentials": {"cell_angstrom": [10.5, 10.5, 30.0], "elements": "Si O O O O Si Si O O O Si O Si O O Si Si O Si Si O O O O O O O Si O O Si O O O O O O O Si O Si Si O O Si O Si O O O O Si O O O O Si O O O Si O O Si O O Si O O Si Si Si O O O O Hf O O Hf Hf O O O O O Hf O O O O O Hf O O O Hf O O O O O O Hf O O Hf Hf Hf O O O O O Hf O O Hf Hf Hf O O Hf O O Hf O O O O Hf Hf O O Hf O Hf O Hf Hf O Hf Hf O O O Po Po O Th Th Th O O O O O Th O O Po O O O O Po O O", "tags": "111110100100100011010101010011010011110010011010100100100001111001011011112111211211121112121122212211112122121221111112222221212122112222122222111111111111111111111111", "positions_angstrom": [[1.662, 0.284, 13.274], [5.329, 8.262, 15.015], [1.471, 7.717, 11.255], [0.149, 7.352, 15.202], [9.964, 2.201, 10.663], [1.683, 9.349, 6.035], [9.137, 6.897, 9.7], [3.358, 4.165, 8.631], [4.925, 0.256, 5.793], [8.267, 8.031, 10.425], [9.61, 0.079, 6.22], [5.833, 0.377, 8.26], [3.679, 0.834, 11.226], [0.012, 7.313, 8.912], [5.95, 8.423, 5.464], [5.747, 9.278, 8.53], [8.477, 1.728, 10.061], [7.192, 6.585, 14.852], [7.364, 8.308, 6.308], [6.502, 1.718, 12.386], [2.105, 6.207, 7.879], [5.106, 1.011, 11.957], [8.967, 1.576, 6.042], [1.623, 0.62, 14.837], [4.511, 8.769, 7.584], [5.849, 8.991, 10.12], [7.072, 8.589, 7.891], [4.584, 9.181, 5.99], [7.342, 0.648, 13.326], [3.401, 9.728, 10.922], [1.116, 0.447, 8.34], [7.228, 2.111, 10.977], [8.209, 4.13, 6.732], [3.106, 8.949, 5.312], [0.733, 5.819, 12.934], [4.461, 4.749, 11.776], [3.441, 4.519, 17.2], [3.905, 7.354, 12.133], [8.014, 2.541, 6.964], [8.266, 6.064, 8.632], [0.281, 5.891, 14.499], [0.682, 6.831, 7.507], [0.907, 7.991, 6.429], [0.19, 0.244, 12.489], [6.79, 8.043, 11.073], [1.533, 2.036, 8.325], [6.737, 8.067, 14.263], [8.243, 2.182, 8.536], [1.652, 5.237, 10.434], [2.145, 10.183, 7.347], [6.48, 2.259, 6.556], [2.79, 8.511, 11.82], [10.131, 0.107, 7.777], [10.202, 5.732, 6.851], [2.526, 1.252, 12.299], [7.892, 6.78, 6.138], [8.597, 5.654, 7.082], [3.987, 2.076, 7.365], [8.492, 9.428, 5.9], [9.737, 6.052, 10.94], [0.774, 6.242, 11.377], [3.891, 6.418, 9.729], [8.863, 0.142, 10.388], [5.31, 1.259, 6.997], [0.48, 10.253, 5.341], [3.558, 1.791, 9.926], [3.064, 2.584, 8.564], [1.013, 0.058, 9.926], [6.195, 6.537, 10.959], [2.675, 5.5, 9.198], [4.633, 6.22, 11.154], [10.349, 0.604, 10.933], [0.208, 7.965, 20.714], [7.11, 0.191, 20.987], [1.986, 9.351, 22.874], [2.467, 8.198, 19.592], [7.24, 9.334, 19.204], [0.143, 5.509, 21.099], [8.985, 9.351, 22.872], [3.63, 9.716, 19.113], [3.888, 4.143, 19.369], [3.736, 9.025, 24.687], [3.374, 2.841, 14.336], [3.829, 2.896, 20.963], [5.784, 0.434, 18.771], [1.982, 1.378, 22.672], [9.026, 1.685, 20.486], [0.203, 0.229, 21.08], [3.786, 5.756, 21.013], [5.485, 4.099, 22.873], [7.068, 5.027, 17.032], [8.986, 4.103, 22.876], [5.621, 6.834, 20.617], [9.032, 8.17, 18.849], [3.735, 1.332, 24.627], [0.234, 6.584, 24.637], [3.737, 10.464, 23.156], [8.067, 8.835, 14.857], [7.236, 6.583, 24.632], [1.986, 4.103, 22.871], [5.396, 2.418, 16.25], [5.638, 3.031, 18.927], [2.955, 2.4, 18.73], [5.603, 1.659, 20.588], [0.238, 3.773, 24.686], [6.851, 7.921, 17.562], [5.485, 7.878, 24.263], [0.234, 10.466, 23.157], [7.313, 4.33, 19.161], [7.234, 3.773, 24.688], [7.317, 2.832, 20.831], [0.234, 9.026, 24.686], [8.983, 1.379, 22.676], [3.837, 0.262, 20.87], [6.804, 1.741, 17.421], [0.242, 2.662, 20.289], [1.78, 0.214, 19.113], [0.179, 9.481, 19.388], [9.061, 6.762, 20.509], [8.985, 7.879, 24.263], [8.986, 6.63, 22.678], [3.737, 6.583, 24.635], [5.485, 2.627, 24.262], [5.483, 1.378, 22.676], [0.235, 1.333, 24.629], [1.967, 1.718, 20.474], [7.234, 9.024, 24.687], [6.739, 8.37, 12.653], [5.483, 6.626, 22.679], [7.25, 5.481, 20.952], [8.985, 2.628, 24.262], [1.984, 7.88, 24.266], [8.908, 5.614, 18.814], [8.959, 0.122, 19.171], [0.236, 5.218, 23.163], [5.486, 9.349, 22.87], [3.736, 5.216, 23.161], [7.236, 1.332, 24.633], [1.82, 6.601, 20.631], [7.236, 5.215, 23.161], [1.984, 6.63, 22.682], [1.986, 2.628, 24.258], [7.237, 10.466, 23.159], [3.735, 3.774, 24.686], [5.181, 8.442, 19.505], [1.659, 5.228, 15.124], [1.402, 4.916, 17.24], [3.374, 4.668, 13.63], [2.054, 5.097, 19.298], [7.152, 4.19, 14.889], [5.132, 6.653, 16.674], [3.135, 1.97, 16.423], [8.042, 2.301, 15.685], [9.453, 5.132, 15.016], [2.289, 9.25, 13.188], [8.265, 2.67, 18.522], [5.449, 5.606, 19.011], [8.742, 7.024, 16.805], [6.381, 3.092, 13.188], [4.933, 5.226, 14.812], [8.583, 0.385, 14.968], [7.568, 0.018, 16.719], [0.466, 8.917, 17.348], [3.362, 10.07, 17.077], [7.35, 7.986, 20.716], [1.959, 8.797, 15.99], [1.144, 3.006, 16.762], [2.938, 7.22, 16.871]]}, "structure_after_r2SCAN": {"cell_angstrom": [10.5, 10.5, 30.0], "elements": "Si O O O O Si Si O O O Si O Si O O Si Si O Si Si O O O O O O O Si O O Si O O O O O O O Si O Si Si O O Si O Si O O O O Si O O O O Si O O O Si O O Si O O Si O O Si Si Si O O O O Hf O O Hf Hf O O O O O Hf O O O O O Hf O O O Hf O O O O O O Hf O O Hf Hf Hf O O O O O Hf O O Hf Hf Hf O O Hf O O Hf O O O O Hf Hf O O Hf O Hf O Hf Hf O Hf Hf O O O Po Po O Th Th Th O O O O O Th O O Po O O O O Po O O", "tags": "111110100100100011010101010011010011110010011010100100100001111001011011112111211211121112121122212211112122121221111112222221212122112222122222111111111111111111111111", "positions_angstrom": [[1.636, 0.372, 13.225], [5.33, 8.561, 14.942], [1.501, 7.82, 11.128], [0.215, 7.591, 15.117], [9.955, 2.241, 10.636], [1.683, 9.349, 6.035], [9.126, 6.92, 9.691], [3.358, 4.165, 8.631], [4.925, 0.256, 5.793], [8.258, 8.07, 10.388], [9.61, 0.079, 6.22], [5.833, 0.377, 8.26], [3.711, 0.914, 11.239], [0.012, 7.313, 8.912], [5.95, 8.423, 5.464], [5.747, 9.278, 8.53], [8.451, 1.78, 10.074], [7.231, 6.903, 14.805], [7.364, 8.308, 6.308], [6.492, 1.887, 12.406], [2.105, 6.207, 7.879], [5.125, 1.107, 11.984], [8.967, 1.576, 6.042], [1.563, 0.73, 14.778], [4.511, 8.769, 7.584], [5.825, 8.998, 10.11], [7.072, 8.589, 7.891], [4.584, 9.181, 5.99], [7.392, 0.876, 13.346], [3.437, 9.819, 10.893], [1.116, 0.447, 8.34], [7.224, 2.235, 10.979], [8.209, 4.13, 6.732], [3.106, 8.949, 5.312], [0.836, 6.017, 12.89], [4.387, 4.825, 11.766], [3.474, 4.818, 17.107], [3.892, 7.442, 12.092], [8.014, 2.541, 6.964], [8.266, 6.064, 8.632], [0.334, 6.124, 14.436], [0.682, 6.831, 7.507], [0.907, 7.991, 6.429], [0.162, 0.32, 12.469], [6.799, 8.113, 11.074], [1.533, 2.036, 8.325], [6.755, 8.372, 14.23], [8.243, 2.182, 8.536], [1.639, 5.283, 10.423], [2.145, 10.183, 7.347], [6.48, 2.259, 6.556], [2.794, 8.604, 11.761], [10.131, 0.107, 7.777], [10.202, 5.732, 6.851], [2.523, 1.328, 12.269], [7.892, 6.78, 6.138], [8.597, 5.654, 7.082], [3.987, 2.076, 7.365], [8.492, 9.428, 5.9], [9.742, 6.128, 10.96], [0.799, 6.355, 11.321], [3.909, 6.429, 9.7], [8.82, 0.192, 10.404], [5.31, 1.259, 6.997], [0.48, 10.253, 5.341], [3.586, 1.836, 9.923], [3.064, 2.584, 8.564], [0.987, 0.069, 9.925], [6.2, 6.6, 11.053], [2.675, 5.5, 9.198], [4.622, 6.281, 11.144], [10.321, 0.644, 10.913], [0.28, 8.394, 20.592], [7.192, 0.63, 20.858], [2.074, 9.82, 22.757], [2.516, 8.623, 19.453], [7.311, 9.746, 19.075], [0.224, 5.951, 20.972], [9.072, 9.82, 22.756], [3.715, 10.123, 19.031], [3.961, 4.534, 19.285], [3.824, 9.494, 24.57], [3.31, 3.033, 14.281], [3.925, 3.331, 20.879], [5.794, 0.813, 18.69], [2.069, 1.847, 22.556], [9.095, 2.1, 20.357], [0.331, 0.664, 20.946], [3.871, 6.202, 20.896], [5.573, 4.568, 22.756], [7.085, 5.26, 16.901], [9.074, 4.572, 22.759], [5.714, 7.238, 20.506], [9.103, 8.571, 18.711], [3.822, 1.801, 24.51], [0.322, 7.053, 24.52], [3.824, 10.933, 23.039], [8.079, 9.153, 14.838], [7.323, 7.052, 24.515], [2.074, 4.572, 22.754], [5.286, 2.611, 16.203], [5.708, 3.418, 18.808], [3.05, 2.774, 18.664], [5.671, 2.081, 20.494], [0.326, 4.242, 24.569], [6.898, 8.188, 17.475], [5.572, 8.348, 24.146], [0.322, 10.935, 23.04], [7.394, 4.709, 19.055], [7.322, 4.242, 24.571], [7.384, 3.27, 20.726], [0.322, 9.496, 24.569], [9.07, 1.848, 22.559], [3.888, 0.678, 20.781], [6.774, 2.127, 17.345], [0.307, 3.091, 20.161], [1.858, 0.633, 18.934], [0.274, 9.886, 19.254], [9.137, 7.183, 20.391], [9.072, 8.348, 24.146], [9.074, 7.099, 22.562], [3.824, 7.052, 24.518], [5.572, 3.096, 24.145], [5.57, 1.847, 22.559], [0.322, 1.802, 24.512], [2.008, 2.108, 20.372], [7.321, 9.493, 24.57], [6.796, 8.579, 12.609], [5.57, 7.095, 22.562], [7.342, 5.911, 20.829], [9.073, 3.097, 24.145], [2.072, 8.349, 24.15], [8.974, 6.005, 18.682], [9.054, 0.504, 19.084], [0.323, 5.687, 23.047], [5.574, 9.818, 22.754], [3.824, 5.686, 23.044], [7.324, 1.801, 24.516], [1.901, 7.029, 20.522], [7.323, 5.684, 23.044], [2.072, 7.099, 22.565], [2.073, 3.097, 24.142], [7.324, 10.935, 23.042], [3.823, 4.243, 24.57], [5.238, 8.832, 19.407], [1.675, 5.441, 15.094], [1.45, 5.175, 17.21], [3.4, 4.858, 13.652], [2.132, 5.495, 19.21], [7.223, 4.519, 14.742], [5.169, 6.913, 16.61], [3.093, 2.199, 16.399], [7.995, 2.595, 15.608], [9.485, 5.366, 14.856], [2.26, 9.335, 13.122], [8.307, 3.016, 18.431], [5.526, 5.978, 18.908], [8.807, 7.414, 16.723], [6.326, 3.281, 13.159], [4.999, 5.457, 14.742], [8.591, 0.678, 15.011], [7.6, 0.331, 16.77], [0.525, 9.24, 17.219], [3.437, 10.304, 16.965], [7.432, 8.411, 20.585], [2.054, 9.035, 15.937], [1.13, 3.279, 16.778], [2.951, 7.44, 16.812]]}, "run_times": ["melt and quench of 2 cells with the learned potential PET-MAD, 64 runs (168 atoms): 4,283 to 6,099 s each on 4 vCPUs (AMD EPYC).", "r²SCAN relaxation, 128 runs (168 atoms): 510 to 3,477 s each on 16 vCPUs (AMD EPYC, Intel Xeon).", "HSE06 single point, 4 runs (168 atoms): 760 to 1,526 s each on 16 vCPUs (AMD EPYC, Intel Xeon)."]}